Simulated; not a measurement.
{"formula": "CsKFe2S4", "space_group": "C2", "property": "Bader charges", "method": {"name": "r²SCAN+rVV10, with Bader's analysis of the density", "program": "our DFT code", "known_error": "In our tests on over 100 crystals, our DFT code's and VASP's mean charges of an element differed by 0.01 e in the median, and by about 0.3 e at most, in perchlorates, where our DFT code's match a calculation with all the electrons."}, "notes": ["A Bader charge is not an oxidation state: in a salt it's usually smaller, and in an alloy it also counts how the atoms share the space.", "Our own script averages the atoms' charges, and gives any maximum of the density on a bond between two like atoms of a non-metal or metalloid to those atoms.", "The remaining notes are on the crystal's structure and ground state.", "Without a U, the gap in r²SCAN+rVV10 of a compound with moments on an open d shell can be several times too narrow.", "r²SCAN+rVV10 can choose the wrong magnetic order, or give one to a crystal that really has none."], "structure": {"cell": {"a": 7.189, "b": 11.79, "c": 5.448, "beta": 112.12}, "sites": [["Cs", "2a", 0, 0, 0], ["K", "2b", 0, 0.2888, 0.5], ["Fe", "2a", 0, 0.6466, 0], ["Fe", "2b", 0, 0.6512, 0.5], ["S", "4c", 0.1837, 0.5419, 0.3455], ["S", "4c", 0.1941, 0.7518, 0.8499]], "relaxed_in": "r²SCAN+rVV10", "starting_structure": "a calculated one from the Open Quantum Materials Database"}, "values": {"mean_charges_e": {"Cs": 0.81, "K": 0.86, "Fe": 1.1, "S": -0.97}, "mean_basin_volumes_Å3": {"Cs": 35.6, "K": 23.3, "Fe": 11.5, "S": 33.0}}, "ground_state": {"method": "r²SCAN+rVV10", "program": "our DFT code", "energy_above_hull_meV_per_atom": 14, "magnetic_order": "ferrimagnetic"}, "notes_on_the_results": {"notes": ["The remaining notes are on the crystal's structure and ground state.", "Its opposed Fe moments are equal, as in an antiferromagnet, and it counts as ferrimagnetic only because no symmetry relates their sites."]}, "run_times": {"this_property": ["Our DFT code, r²SCAN+rVV10 single point with Bader charges (8 atoms, 192 k-points, spin-polarised): 43 s on 16 vCPUs (Intel Xeon)."]}}